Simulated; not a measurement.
{"formula": "ZrO2", "space_group": "P4_2/nmc", "property": "a dopant's or impurity's charge states, levels and formation energy", "of": {"defect": "interstitial Ag"}, "series": ["Guests between the atoms in ZrO2 (P4_2/nmc)", "Ag between the atoms in different crystals"], "results": {"r²SCAN": {"method": {"name": "r²SCAN supercell at one k-point, searched from several starting structures in PBEsol, corrected for its size, and set against HSE06's band edges, with the energies of the states that are stable or nearly so from a larger supercell of 144 atoms", "program": "VASP 6.6.1 for the supercells and the alignment of the band edges, and our DFT code for the host's permittivities, gap in HSE06 and competing phases, with our own scripts for the search, the relaxations and the size correction", "known_error": "As it's run here, against 10 measured levels of interstitials (all in Si or Ge), this method was 0.08 eV off on average, or 7% of the gap (18% at worst), where guessing mid-gap is 27% off. Any that it didn't find in the gap (2) count as at its edge. That passed our mark. As it's run here, against 33 measured levels of 4d and 5d metals on a site (21 in Si or Ge), this method was 0.18 eV off on average, or 14% of the gap (35% at worst), and mostly too high, where guessing mid-gap is 26% off. Any that it didn't find in the gap (5) count as at its edge. That passed our mark. The tests of the method as it's run here weren't blind: the calculation, and our rules for which values count, were refined after results on those cases had been seen, though nothing was fitted to them. Formation energies were checked only for 8 interstitial 3d metals in Si, and were 0.43 eV (16%) from measured ones on average, and mostly too low.", "formation_energies": "They are VASP's, all lowered by 0.11 eV, which is our DFT code's difference from it on single points at a charge of +1, each with its own elements. That is because VASP's PAW files here are lighter."}, "values": {"host_band_gap_in_HSE06_eV": 5.71, "stable_charges": [4, 3, 2, 1, -1], "further_charges_may_be_stable": true, "transition_levels": [{"charges": "+4/+3", "above_valence_band_eV": 0.93, "below_conduction_band_eV": 4.78}, {"charges": "+3/+2", "above_valence_band_eV": 1.5, "below_conduction_band_eV": 4.2}, {"charges": "+2/+1", "above_valence_band_eV": 1.52, "below_conduction_band_eV": 4.19}, {"charges": "+1/-1", "above_valence_band_eV": 5.05, "below_conduction_band_eV": 0.66}], "formation_energy_with_fermi_level_at_valence_band_top_eV": {"+4": -2.01, "+3": -1.07, "+2": 0.43, "+1": 1.95, "0": 7.17, "-1": 12.04}, "formation_energy_with_fermi_level_in_mid_gap_eV": 4.8, "growth_for_these_energies": {"favours_the_defect": "most", "chemical_potentials_from_elements_at_0_K_eV": {"Ag": 0.0}, "in_equilibrium_with": ["elemental Ag"]}, "unpaired_electrons": {"+4": null, "+3": null, "+2": 1, "+1": 0, "-1": 0}, "capture_of_a_carrier": {"charge_before": 2, "captures": "electron", "zero_phonon_line_eV": 4.19, "relaxation_energy_eV": 1.09, "mean_phonon_energy_meV": 55, "huang_rhys_factor": 19.8, "classical_barrier_to_nonradiative_capture_eV": 2.21, "emission_peak_if_radiative_eV": 3.1, "emission_width_at_300_K_eV": 0.65}}, "bader_charges": {"method": "Bader's partition of r²SCAN's density in our DFT code, on VASP's structures and spins, in units of e. They are usually much smaller than formal charges.", "by_the_cell's_charge": {"+4": {"guest": 1.05, "nearest_neighbours": [{"element": "O", "count": 6, "mean_charge": -1.2}]}, "+3": {"guest": 1.06, "nearest_neighbours": [{"element": "O", "count": 6, "mean_charge": -1.21}]}, "+2": {"guest": 0.83, "nearest_neighbours": [{"element": "O", "count": 8, "mean_charge": -1.29}]}, "+1": {"guest": 0.59, "nearest_neighbours": [{"element": "Zr", "count": 4, "mean_charge": 2.66, "in_the_perfect_crystal": 2.7}, {"element": "O", "count": 8, "mean_charge": -1.33}]}, "−1": {"guest": -0.12, "nearest_neighbours": [{"element": "Zr", "count": 3, "mean_charge": 2.5, "in_the_perfect_crystal": 2.7}, {"element": "O", "count": 8, "mean_charge": -1.33}]}}}, "second_code": {"method": "Our DFT code repeated the stable states in r²SCAN as single points on VASP's structures and spins, with its own PAW files and its own energies of the elements. It then searched each for a lower electronic state, with the spin free and the atoms held. The structures, the band edges, any change in a larger supercell and any hydrogen-like estimate are taken from the first calculation, so those aren't checked.", "levels_above_valence_band": {"(+4/+3)": {"VASP_eV": 0.93, "dft_eV": 0.95, "difference_as_percent_of_the_gap": 0.4}, "(+3/+2)": {"VASP_eV": 1.5, "dft_eV": 1.54, "difference_as_percent_of_the_gap": 0.6}, "(+2/+1)": {"VASP_eV": 1.52, "dft_eV": 1.52, "difference_as_percent_of_the_gap": 0.0}, "(+1/−1)": {"VASP_eV": 5.05, "dft_eV": 5.03, "difference_as_percent_of_the_gap": -0.2}}, "formation_energy_from_the_elements_in_mid_gap": {"VASP_eV": 4.91, "dft_eV": 4.8, "difference_as_percent": -2.3}, "search_by_charge": {"+4": "It found no state more than 0.05 eV lower.", "+3": "It found no state more than 0.05 eV lower.", "+2": "It found no state more than 0.05 eV lower.", "+1": "It found no state more than 0.05 eV lower.", "−1": "It found no state more than 0.05 eV lower."}}, "g0w0": {"method": "Our DFT code ran G₀W₀ from r²SCAN, without spin–orbit coupling, on the host's own cell, with a k-mesh of 4×4×3, and on the defect's closed shells, with the supercell's 60 sites and one k-point. A closed shell's quasiparticle gives the level with the atoms held, and our own code corrects that for the cell's size, taking its charge as a point. VASP's energy of the relaxation that follows is added where an electron leaves, and subtracted where one arrives. A level that takes several electrons at once is the mean of its steps. These levels weren't converged in the cell's size or checked against measurements, and a d or f level can depend strongly on the functional from which G₀W₀ starts.", "host's_gap_eV": 6.01, "levels": {"(+3/+2)": {"r²SCAN's_level_as_percent_of_HSE06's_gap": 26, "G₀W₀'s_level_above_its_valence_band_eV": 1.3, "as_percent_of_its_gap": 22, "steps": [{"from_charge": 3, "to_charge": 2, "G₀W₀'s_level_with_the_atoms_held_eV": 2.22, "r²SCAN's_relaxation_energy_eV": 1.17, "change_in_a_larger_supercell_eV": 0.26}]}, "(+2/+1)": {"r²SCAN's_level_as_percent_of_HSE06's_gap": 27, "G₀W₀'s_level_above_its_valence_band_eV": 1.25, "steps": [{"from_charge": 1, "to_charge": 2, "G₀W₀'s_level_with_the_atoms_held_eV": 0.4, "r²SCAN's_relaxation_energy_eV": 0.66, "change_in_a_larger_supercell_eV": 0.19}]}}}}, "HSE06": {"method": {"name": "HSE06 supercell at one k-point, with the atoms relaxed from where r²SCAN left them after a search in PBEsol, and corrected for its size, with r²SCAN's changes of energy in a larger supercell of 144 atoms", "program": "Our DFT code, after the semilocal runs in VASP 6.6.1, with our own scripts for the search, the relaxations and the size correction", "known_error": "As it's run here, against 9 measured levels of interstitials (all in Si or Ge), this method was 0.13 eV off on average, or 12% of the gap (28% at worst), where guessing mid-gap is 26% off. Any that it didn't find in the gap (2) count as at its edge. That missed our pass mark, since it lacked over a fifth of the levels. It gave no value for 1 more. As it's run here, against 33 measured levels of 4d and 5d metals on a site (21 in Si or Ge), this method was 0.12 eV off on average, or 10% of the gap (32% at worst), and mostly too high, where guessing mid-gap is 26% off. Any that it didn't find in the gap (6) count as at its edge. That passed our mark. The tests of the method as it's run here weren't blind: the calculation, and our rules for which values count, were refined after results on those cases had been seen, though nothing was fitted to them."}, "values": {"host_band_gap_eV": 5.71, "stable_charges": [4, 3, 1, -1], "further_charges_may_be_stable": true, "transition_levels": [{"charges": "+4/+3", "above_valence_band_eV": 0.79, "below_conduction_band_eV": 4.92}, {"charges": "+3/+1", "above_valence_band_eV": 1.39, "below_conduction_band_eV": 4.32}, {"charges": "+1/-1", "above_valence_band_eV": 5.07, "below_conduction_band_eV": 0.64}]}}, "DD-RSH-CAM": {"method": {"name": "DD-RSH-CAM supercell at one k-point, with the atoms relaxed from where r²SCAN left them after a search in PBEsol, and corrected for its size, with r²SCAN's changes of energy in a larger supercell of 144 atoms", "program": "Our DFT code, after the semilocal runs in VASP 6.6.1, with our own scripts for the search, the relaxations and the size correction", "known_error": "As it's run here, against 9 measured levels of interstitials (all in Si or Ge), this method was 0.23 eV off on average, or 20% of the gap (54% at worst), and mostly too high, where guessing mid-gap is 26% off. Any that it didn't find in the gap (2) count as at its edge. That missed our pass mark, since it lacked over a fifth of the levels. It gave no value for 1 more. As it's run here, against 31 measured levels of 4d and 5d metals on a site (21 in Si or Ge), this method was 0.17 eV off on average, or 13% of the gap (32% at worst), and mostly too high, where guessing mid-gap is 25% off. Any that it didn't find in the gap (6) count as at its edge. That passed our mark. It gave no value for 2 more. The tests of the method as it's run here weren't blind: the calculation, and our rules for which values count, were refined after results on those cases had been seen, though nothing was fitted to them."}, "values": {"host_band_gap_eV": 6.64, "stable_charges": [4, 3, 1, -1], "further_charges_may_be_stable": true, "transition_levels": [{"charges": "+4/+3", "above_valence_band_eV": 1.54, "below_conduction_band_eV": 5.09}, {"charges": "+3/+1", "above_valence_band_eV": 1.83, "below_conduction_band_eV": 4.81}, {"charges": "+1/-1", "above_valence_band_eV": 5.72, "below_conduction_band_eV": 0.92}]}}}, "formation_energy_from_the_elements_in_mid_gap": {"about": "The guest comes from its element at 0 K, and any atom that it replaces returns to its own, so no compound limits their chemical potentials. The Fermi level is in the middle of HSE06's gap, and each method has its own lowest charge there. The elements have r²SCAN's structures and magnetic orders in each method, but for weak moments and moves worth under 0.05 eV, and any change that r²SCAN found in a larger supercell is added in each. Unless it's noted otherwise, the r²SCAN and rev-vdW-DF2 values are VASP's, shifted by our DFT code's difference from it on single points in r²SCAN. The HSE06 value comes from the same code and supercells as its levels, with no dispersion forces. The rev-vdW-DF2 value comes from single points in VASP on r²SCAN's structures and spins, at each charge within 0.5 eV of the lowest in r²SCAN. HSE06's and rev-vdW-DF2's formation energies haven't been checked against measurements.", "r²SCAN": {"program": "VASP, shifted towards our DFT code", "charge": 1, "energy_eV": 4.8}, "HSE06": {"program": "our DFT code", "charge": 1, "energy_eV": 4.78, "by_charge_with_fermi_level_at_valence_band_top_eV": {"+4": -1.64, "+3": -0.85, "+1": 1.93, "−1": 12.07}}, "rev-vdW-DF2": {"program": "VASP, shifted towards our DFT code", "charge": 1, "energy_eV": 4.78}, "agreement": {"on_the_sign": "they agree", "spread_eV": 0.02, "spread_as_percent_of_the_mean_size": 0}}, "explaining_quantities": {"about": "These are for the first supercell, and the charges that came out stable, except those whose energy is only an estimate. Each functional relaxes from the last one's structure, and stops once it's predicted to gain under 8 meV more (16 in r²SCAN, after its first step), so distances may be a few hundredths of an Å off its own minimum, or still the last one's. One k-point can split bonds that should be equal, by as much as 6% for a soft centre in a narrow gap, and so a splitting of that size doesn't show a real distortion. A guest's move off its site may be false too. Orbitals are Kohn–Sham ones at the supercell's one k-point, which misses the band edges, and count from that functional's own valence-band top with no correction for the cell's charge, so they aren't transition levels. The nearest atoms needn't all be bonded.", "host_band_edges_on_r²SCAN's_structure_with_the_mean_potentials_aligned": {"r²SCAN": {"valence_band_top_eV": 0.0, "conduction_band_bottom_eV": 4.59}, "HSE06": {"valence_band_top_eV": -0.72, "conduction_band_bottom_eV": 4.99}}, "host_static_permittivity_in_r²SCAN_principal_values": [18.0, 76.2, 76.2], "r²SCAN": {"moments_and_shares": "within VASP's atomic spheres", "by_charge": {"+4": {"is_settled": false, "nearest_atoms_Å": {"O": [2.09, 2.11, 2.13, 2.14, 2.14, 2.14]}, "largest_move_of_a_host_atom_Å": 0.74, "the_cell's_moment_μB": 3, "moment_on_the_guest_μB": 0.61, "highest_filled_orbital": {"eV": 0.45, "percent_on_the_guest": 30}, "lowest_empty_orbital": {"eV": 1.34, "percent_on_the_guest": 37}}, "+3": {"is_settled": false, "no_atom_moved_in_this_functional": true, "nearest_atoms_Å": {"O": [1.99, 2.01, 2.01, 2.03, 2.35, 2.39]}, "largest_move_of_a_host_atom_Å": 0.48, "the_cell's_moment_μB": 0, "highest_filled_orbital": {"eV": 0.17, "percent_on_the_guest": 22}, "lowest_empty_orbital": {"eV": 1.22, "percent_on_the_guest": 38}}, "+2": {"no_atom_moved_in_this_functional": true, "nearest_atoms_Å": {"O": [2.15, 2.16, 2.16, 2.16, 2.31, 2.38, 2.57, 2.59]}, "largest_move_of_a_host_atom_Å": 0.34, "the_cell's_moment_μB": 1, "moment_on_the_guest_μB": 0.33, "highest_filled_orbital": {"eV": 0.37, "percent_on_the_guest": 29}, "lowest_empty_orbital": {"eV": 1.1, "percent_on_the_guest": 40}}, "+1": {"no_atom_moved_in_this_functional": true, "nearest_atoms_Å": {"O": [2.26, 2.26, 2.26, 2.26, 2.42, 2.42, 2.42, 2.42], "Zr": [2.73, 2.73, 2.74, 2.74]}, "largest_move_of_a_host_atom_Å": 0.29, "the_cell's_moment_μB": 0, "highest_filled_orbital": {"eV": 0.68, "percent_on_the_guest": 42}, "lowest_empty_orbital": {"eV": 4.81, "percent_on_the_guest": 4}}, "-1": {"nearest_atoms_Å": {"O": [2.29, 2.43, 2.51, 2.52, 2.54, 2.56, 2.59, 2.79], "Zr": [2.57, 2.62, 2.66, 2.82]}, "largest_move_of_a_host_atom_Å": 1.32, "the_cell's_moment_μB": 0, "highest_filled_orbital": {"eV": 3.06, "percent_on_the_guest": 28}, "lowest_empty_orbital": {"eV": 4.56, "percent_on_the_guest": 5}}}}, "HSE06": {"moments_and_shares": "Hirshfeld's and Voronoi's, in our DFT code", "by_charge": {"+4": {"nearest_atoms_Å": {"O": [2.07, 2.11, 2.11, 2.12, 2.12, 2.12]}, "largest_move_of_a_host_atom_Å": 0.7, "the_cell's_moment_μB": 3, "moment_on_the_guest_μB": 0.68, "highest_filled_orbital": {"eV": 0.42, "percent_on_the_guest": 24}, "lowest_empty_orbital": {"eV": 2.51, "percent_on_the_guest": 34}}, "+3": {"nearest_atoms_Å": {"O": [1.96, 1.98, 1.98, 2.0, 2.34, 2.42]}, "largest_move_of_a_host_atom_Å": 0.51, "the_cell's_moment_μB": 0, "highest_filled_orbital": {"eV": 0.13, "percent_on_the_guest": 15}, "lowest_empty_orbital": {"eV": 2.55, "percent_on_the_guest": 35}}, "+1": {"nearest_atoms_Å": {"O": [2.26, 2.26, 2.26, 2.26, 2.43, 2.43, 2.43, 2.43], "Zr": [2.73, 2.74, 2.74, 2.74]}, "largest_move_of_a_host_atom_Å": 0.3, "the_cell's_moment_μB": 0, "highest_filled_orbital": {"eV": 0.62, "percent_on_the_guest": 33}, "lowest_empty_orbital": {"eV": 5.96, "percent_on_the_guest": 2}}, "-1": {"nearest_atoms_Å": {"O": [2.28, 2.41, 2.49, 2.52, 2.55, 2.58, 2.6, 2.82], "Zr": [2.59, 2.63, 2.68, 2.8]}, "largest_move_of_a_host_atom_Å": 1.31, "the_cell's_moment_μB": 0, "highest_filled_orbital": {"eV": 3.55, "percent_on_the_guest": 26}, "lowest_empty_orbital": {"eV": 5.66, "percent_on_the_guest": 5}}}}, "DD-RSH-CAM": {"moments_and_shares": "Hirshfeld's and Voronoi's, in our DFT code", "by_charge": {"+4": {"nearest_atoms_Å": {"O": [2.06, 2.09, 2.11, 2.12, 2.12, 2.12]}, "largest_move_of_a_host_atom_Å": 0.69, "the_cell's_moment_μB": 3, "moment_on_the_guest_μB": 0.68, "highest_filled_orbital": {"eV": 0.2, "percent_on_the_guest": 20}, "lowest_empty_orbital": {"eV": 3.61, "percent_on_the_guest": 34}}, "+3": {"nearest_atoms_Å": {"O": [1.95, 1.96, 1.96, 1.99, 2.34, 2.43]}, "largest_move_of_a_host_atom_Å": 0.53, "the_cell's_moment_μB": 0, "highest_filled_orbital": {"eV": 0.12, "percent_on_the_guest": 13}, "lowest_empty_orbital": {"eV": 3.64, "percent_on_the_guest": 36}}, "+1": {"nearest_atoms_Å": {"O": [2.26, 2.26, 2.26, 2.26, 2.43, 2.43, 2.43, 2.43], "Zr": [2.74, 2.74, 2.74, 2.75]}, "largest_move_of_a_host_atom_Å": 0.31, "the_cell's_moment_μB": 0, "highest_filled_orbital": {"eV": 0.48, "percent_on_the_guest": 28}, "lowest_empty_orbital": {"eV": 6.9, "percent_on_the_guest": 3}}, "-1": {"nearest_atoms_Å": {"O": [2.29, 2.4, 2.48, 2.52, 2.56, 2.58, 2.61, 2.8], "Zr": [2.61, 2.64, 2.68, 2.82]}, "largest_move_of_a_host_atom_Å": 1.28, "the_cell's_moment_μB": 0, "highest_filled_orbital": {"eV": 3.95, "percent_on_the_guest": 26}, "lowest_empty_orbital": {"eV": 6.56, "percent_on_the_guest": 6}}}}}, "structure": {"host": {"relaxed_in": "r²SCAN", "relaxed_by": "our DFT code", "origin_choice": 2, "cell": {"a": 3.601, "c": 5.227}, "sites": [["Zr", "2a", 0.75, 0.25, 0.75], ["O", "4d", 0.25, 0.25, 0.0532]], "starting_structure": "a calculated one from the Materials Project"}, "defect_in_r²SCAN": {"supercell_vectors_Å": [[3.601, 7.202, -5.227], [3.601, 7.202, 5.227], [7.202, -3.601, -5.227]], "the_16_nearest_atoms_from_the_guest_by_charge_Å": {"+4, not settled": [["O", 2.09, 0.02, -0.06], ["O", -2.0, 0.01, -0.7], ["O", -0.12, -1.73, 1.24], ["O", 0.22, 1.64, -1.35], ["O", 0.26, -1.61, -1.39], ["O", -0.11, 1.71, 1.29], ["Zr", -0.15, 0.02, -2.71], ["O", -2.0, 0.0, 1.9], ["Zr", 1.85, -2.04, 0.39], ["Zr", 1.83, 2.07, 0.41], ["O", 1.69, 0.01, 2.3], ["Zr", -2.13, -1.87, 0.44], ["Zr", -2.15, 1.84, 0.47], ["Zr", -0.26, 0.06, 3.09], ["O", 1.75, 0.09, -3.35], ["O", -2.03, -0.02, -3.42]], "+3, not settled": [["O", 0.06, -1.47, -1.34], ["O", 1.97, 0.12, -0.38], ["O", -1.97, 0.09, -0.41], ["O", -0.01, 1.61, 1.24], ["O", -0.03, 1.89, -1.39], ["O", -0.04, -1.98, 1.34], ["Zr", 0.0, 0.23, -2.65], ["Zr", 1.95, -1.84, 0.56], ["O", 1.76, -0.16, 2.11], ["O", -1.83, -0.1, 2.1], ["Zr", -2.02, -1.84, 0.59], ["Zr", 1.92, 2.11, 0.38], ["Zr", -1.99, 2.05, 0.44], ["Zr", -0.03, 0.11, 3.14], ["O", -1.89, 0.02, -3.26], ["O", 1.89, 0.15, -3.29]], "+2": [["O", 0.0, 1.82, 1.15], ["O", -2.05, 0.08, -0.67], ["O", 0.04, -1.58, -1.48], ["O", 2.05, 0.09, -0.68], ["O", -0.02, -2.02, 1.11], ["O", 0.02, 1.85, -1.5], ["O", 1.75, -0.1, 1.87], ["O", -1.78, -0.08, 1.88], ["Zr", 1.96, -1.86, 0.31], ["Zr", 0.02, 0.14, -2.73], ["Zr", -1.99, -1.86, 0.31], ["Zr", 1.92, 2.04, 0.17], ["Zr", -1.96, 2.01, 0.25], ["Zr", -0.01, 0.11, 2.98], ["O", -1.86, 0.0, -3.43], ["O", 1.88, 0.09, -3.47]], "+1": [["O", 0.0, 2.06, 0.93], ["O", -2.06, 0.01, -0.93], ["O", 2.06, -0.01, -0.92], ["O", -0.01, -2.07, 0.92], ["O", 0.01, -1.74, -1.68], ["O", -1.75, -0.01, 1.67], ["O", 1.74, 0.0, 1.68], ["O", 0.0, 1.75, -1.67], ["Zr", 1.93, -1.94, 0.02], ["Zr", 1.93, 1.94, -0.02], ["Zr", -1.94, -1.93, -0.02], ["Zr", -1.93, 1.94, 0.02], ["Zr", 0.0, 0.01, 2.83], ["Zr", -0.01, 0.0, -2.83], ["O", 0.04, -1.85, 3.64], ["O", 1.85, 0.04, -3.64]], "-1": [["O", 0.19, -2.11, 0.87], ["O", 2.31, 0.09, -0.75], ["O", 0.24, 2.16, 1.24], ["O", 1.81, 0.18, 1.75], ["O", 0.6, 1.95, -1.51], ["O", -1.63, 0.16, 1.98], ["Zr", -1.9, -1.72, 0.21], ["O", 0.8, -1.72, -1.77], ["Zr", -1.73, 1.95, 0.27], ["Zr", 0.38, 0.17, -2.62], ["O", -2.77, 0.16, -0.3], ["Zr", 2.07, -1.91, 0.07], ["Zr", 2.08, 2.02, 0.08], ["Zr", 0.13, 0.4, 3.02], ["O", -1.6, 0.31, -3.04], ["O", -1.49, -3.29, -1.09]]}}}, "notes": {"on all the methods": ["Charges from +4 to −1 were calculated, in a supercell of 60 atoms whose images lie 9.6 Å apart. There, at one mean-value k-point, away from Γ, VASP relaxed 93 defect structures with PBEsol, and then, with r²SCAN, the best at each charge that the defect held. A relaxation stops, often at its first step in the second functional, once it is predicted to gain under 4 meV more in the first or 8 meV in the second (16 after its first step), and that gain is counted. One that runs out of steps may have up to 50 meV left. The size correction (after Kumagai and Oba) uses a static permittivity of 18 to 76 by axis. Of the structures in PBEsol, 64 began from random places, at charges of +4, +3, +2, +1, 0 and −1, and three of these came to no usable end. Where PBEsol left other forms near the best there, the lowest few were relaxed in r²SCAN too. Last, four in PBEsol began from the best structure of a nearby charge. That stage, with its finds carried to nearby charges, lowered the first supercell's own state by 0.26 eV at −1. Since the first supercell's size can decide between close structures, two more of them, at a charge of −1, were relaxed in r²SCAN in a larger one too. No clearly lower state came of that.", "Only its likeliest places and some random ones were calculated, so a lower one may have been missed.", "A guest that takes a host atom's site, and leaves that atom between the others, can count as this defect too, but the search often misses such forms. The values aren't compared with those of the two as separate defects, which may cost less.", "Only the nearest neighbours are listed, so longer bonds may be left out.", "Every value leaves out spin–orbit coupling, which in r²SCAN hardly changes the host's gap.", "The host was relaxed with its symmetry kept. On a coarser k-mesh that both codes took, VASP's gap with the supercell's PAW files differs from our DFT code's in HSE06 by +0.002 eV (+0.0%), and in DD-RSH-CAM by +0.007 eV (+0.1%).", "DD-RSH-CAM's share of exact exchange comes from the electronic permittivity in r²SCAN, and wasn't made self-consistent. Fitted to the screening in the random-phase approximation on r²SCAN's bands, its inverse range is 1.49 Å⁻¹.", "The search can still miss a lower structure. In 91 settled defects of a random sample, twelve further random starting structures at each charge that they held lowered the least energy at some Fermi level by over 0.1 eV in 11, in r²SCAN's first supercell. The median of those falls was 0.4 eV (17% of the gap), and the largest 1.9 eV. Counting unstable charges too, 27 of 424 states fell by over 0.1 eV. This record's values include no such further random structures.", "At a charge of −1, the stage with random starts replaced the search's earlier state, for a gain of under 0.5 eV. That earlier state may not have gone on to any larger supercell or hybrid, where it could be the lower. ", "To scale any error here, 0.1 eV is 1.8% of this crystal's gap in HSE06. The tests and other runs of ours that the methods' notes cite mostly used earlier builds of the programs."], "on r²SCAN": ["Aligned by the mean electrostatic potential, HSE06's valence-band top lies 0.72 eV below r²SCAN's, and its conduction-band bottom 0.40 eV above r²SCAN's, whose gap is 4.59 eV with the supercell's settings. Unless it is said below, a deep level stays put while those edges move, so its depth changes by that edge's shift.", "With r²SCAN, VASP also relaxed the states that are stable or nearly so in a larger supercell, of 144 atoms whose images lie 12.7 Å apart, and corrected them likewise. That changed their energies by −0.34 eV at +4, −0.47 eV at +3, −0.21 eV at +2, −0.02 eV at +1, −0.05 eV at 0 and +0.10 eV at −1. The results include those changes, while the structures and the relaxation that follows a capture are the first cell's. Any other charge takes the change of the nearest one that was repeated. Counting from the valence-band top, the first cell alone gave (+4/+3) at 1.06 eV; (+3/+2) at 1.25 eV; (+2/+1) at 1.33 eV; (+1/−1) at 4.99 eV. A still larger cell might move (+4/+3), (+3/+2) and (+2/+1) by up to as much again, either way.", "The level (+1/−1) takes more than one electron at once (negative U), and there the charge 0 lies 0.17 eV higher.", "At a charge of +1, it has 8 O at 2.26 to 2.42 Å and 4 Zr at 2.74 Å. At a charge of +2, with one unpaired electron and 64% of the atoms' spin on one Ag and two O, it has 8 O at 2.15 to 2.59 Å. At a charge of +3, it has 6 O at 1.99 to 2.39 Å. At a charge of −1, it has 8 O at 2.29 to 2.79 Å and 3 Zr at 2.57 to 2.66 Å, and one O atom has moved 1.3 Å away from it. At a charge of +4, with three unpaired electrons and 50% of the atoms' spin on one Ag and two O, it has 6 O at 2.09 to 2.14 Å, and one O atom has moved 0.7 Å off its site.", "At a charge of +2 the defect can capture an electron from the conduction-band bottom, which frees 4.19 eV. The atoms then move, by 4.1 amu^½ Å in mass-weighted distance, and give 1.09 eV to phonons, so the emission peaks at 3.10 eV. Of that relaxation, 0.39 eV is the correction for the cell's size, mostly for the ions' polarisation beyond it. The motion and its forces are only those within the cell. By the forces that set off that motion, the phonons' mean energy is 55 meV, and so the Huang–Rhys factor is 20. That makes the band 0.58 eV wide at half its height in the cold, and 0.65 eV at 300 K. The two states' parabolas cross 2.2 eV up, which is the classical barrier to capture without light. Any error in HSE06's gap passes into these energies. Stiff modes rule the phonons' mean energy, so the Huang–Rhys factor is a lower bound. This isn't the light of a transition within Ag's own d or f shells, which wasn't calculated. In our tests of an earlier version of this method in GaN, emission peaks were 0.15 to 0.9 eV too low, or 4 to 26% of its gap.", "Where Ag has a partly filled d or f shell, its levels are less sure, since r²SCAN misplaces such a shell. The spin isn't settled, since in the first supercell, with one unpaired electron the charge of +4 lies only about 0.14 eV higher than with three; and with two unpaired electrons the charge of +3 lies only about 0.04 eV higher than with none. The search stops at a charge of +4, though the defect may have more electrons to lose. So a level may be missing, and the formation energy too high where the Fermi level is low. Runs beyond it were made, but some didn't settle or moved atoms too far out for this cell.", "With the Fermi level less than 0.50 eV above the valence-band top its energy is below zero, so it would form until it had pushed the Fermi level back.", "The size correction reaches 1.8 eV in the first supercell, so the energy at a charge of +4 is less sure. The charge +2 is stable by only 0.01 eV, which is within this method's error, so it may not be stable at all. HSE06 often makes so wide a gap too narrow, by a few tenths of an eV or, in the widest, by over 2 eV, so levels may lie further from one edge or both than is given, and one just inside the true gap may be missed. The edges' error also passes into the formation energies of charged states, and of those with a shallow or localised carrier.", "The chemical potentials rest on energies at 0 K in r²SCAN, by our DFT code, of the elements, the host and any competing phases, each relaxed within its symmetry and searched for lower magnetic states in small cells. Those phases were picked from lists of known and predicted crystals by earlier calculations and learned potentials' estimates, so one may have been missed. Unmeasured cells that seem to be only the host with a little of the guest weren't counted."], "on HSE06": ["Our DFT code then relaxed the perfect cell and eight of the defect's structures in HSE06, on the same lattice. The perfect cell's atoms moved by up to 0.02 Å, which gained 0.02 eV, and the defect's structures were given the same moves beforehand. The valence-band top and the gap of 5.71 eV are HSE06's by our DFT code for the crystal's own cell, whose atoms were relaxed likewise, but on a k-mesh and with its symmetry kept. That hardly changed the gap.", "At each structure's end our DFT code searched for a lower electronic state, with the net spin free. The atoms were held in that search, so it can miss a state that is lower only once they have moved. For the states that count it found none more than 0.03 eV lower.", "With r²SCAN, VASP also relaxed the states that are stable or nearly so in a larger supercell, of 144 atoms whose images lie 12.7 Å apart, and corrected them likewise. That changed their energies by −0.34 eV at +4, −0.47 eV at +3, −0.21 eV at +2, −0.02 eV at +1, −0.05 eV at 0 and +0.10 eV at −1. HSE06 wasn't run in that cell, and its energies at those charges are given the same changes. A still larger cell might move a level by up to as much again, either way. Any other charge takes the change of the nearest one that was repeated.", "As the Fermi level rises through the gap, the defect's charge goes from +4 to +3, then +1, then −1. (+4/+3) lies 0.79 eV above the valence-band top and 4.92 eV below the conduction-band bottom. (+3/+1) lies 1.39 eV above the valence-band top and 4.32 eV below the conduction-band bottom. It takes more than one electron at once, but there the charge +2 lies 0.04 eV higher, so near that a negative U isn't shown. (+1/−1) lies 5.07 eV above the valence-band top and 0.64 eV below the conduction-band bottom. It takes more than one electron at once (negative U), and there the charge 0 lies 0.25 eV higher.", "Counting from the valence-band top, the study from r²SCAN's energies, in the same gap, has (+4/+3) at 0.93 eV; (+3/+2) at 1.50 eV; (+2/+1) at 1.52 eV; (+1/−1) at 5.05 eV.", "At a charge of +1, it has 8 O at 2.26 to 2.43 Å and 4 Zr at 2.74 Å. At a charge of +3, it has 5 O at 1.96 to 2.34 Å. At a charge of −1, it has 7 O at 2.28 to 2.60 Å and 3 Zr at 2.59 to 2.68 Å, and one O atom has moved 1.3 Å away from it. At a charge of +4, with three unpaired electrons and 52% of the atoms' spin on one Ag and two O, it has 6 O at 2.07 to 2.12 Å, and one O atom has moved 0.7 Å off its site.", "The defect's own relaxation in HSE06 gained 0.06 eV at +4, 0.07 eV at +3, 0.04 eV at +2, 0.01 eV at +1, 0.08 eV at 0 and 0.03 eV at −1.", "The following capture's numbers are only for information, and aren't settled, since one of its two states isn't counted as stable. At a charge of +3 the defect can capture an electron from the conduction-band bottom, which frees 4.28 eV. Of that relaxation, 0.41 eV is the correction for the cell's size, mostly for the ions' polarisation beyond it. The motion and its forces are only those within the cell. By the forces that set off that motion, the phonons' mean energy is 65 meV, and so the Huang–Rhys factor is 21. That makes the band 0.70 eV wide at half its height in the cold, and 0.76 eV at 300 K. The two states' parabolas cross 1.6 eV up, which is the classical barrier to capture without light. Any error in HSE06's gap passes into these energies. This capture is at the level (+3/+2), 1.43 eV above the valence-band top and 4.28 eV below the conduction-band bottom. That isn't among the levels above, since the state at a charge of +2 misses being stable by 0.04 eV where it comes nearest. In that state, with one unpaired electron and 52% of the atoms' spin on one Ag and one O, it has 7 O at 2.13 to 2.60 Å.", "Where Ag has a partly filled d or f shell, its levels are less sure, since its starting structures and spins come from semilocal functionals, and a hybrid too can misplace such a shell. The search stops at a charge of +4, though the defect may have more electrons to lose. So a level may be missing where the Fermi level is low. Runs beyond it were made, but some didn't settle or moved atoms too far out for this cell.", "HSE06 often makes so wide a gap too narrow, by a few tenths of an eV or, in the widest, by over 2 eV, so levels may lie further from one edge or both than is given, and one just inside the true gap may be missed.", "The search can miss holes that are trapped on separate anions, and the hybrid was given a further start for them only where its notes say so, on one choice of atoms. So a state with several holes may lie lower than any here, by some tenths of an eV or more, which would move or add levels on the valence band's side."], "on DD-RSH-CAM": ["Our DFT code then relaxed the perfect cell and eight of the defect's structures in DD-RSH-CAM, on the same lattice. The perfect cell's atoms moved by up to 0.03 Å, which gained 0.08 eV, and the defect's structures were given the same moves beforehand. The valence-band top and the gap of 6.64 eV are DD-RSH-CAM's by our DFT code for the crystal's own cell, whose atoms were relaxed likewise, but on a k-mesh and with its symmetry kept. That widened the gap by 0.03 eV. DD-RSH-CAM's share of exact exchange falls from 100% at short range to 20% at long range, which is the inverse of the crystal's electronic permittivity, and is half way between at 0.3 Å. Where a band edge is made of d levels whose shell isn't full, DD-RSH-CAM's gap can be far too wide: by 1 to 3 eV in the monoxides from MnO to NiO (Liu et al., 2020, J. Phys.: Condens. Matter 32, 015502). In our tests it is 0.7 eV too wide in TiO₂, whose shell is empty, and in LiCoO₂, whose cobalt has no moment, it is 6.5 eV where HSE06 gives 4.2.", "At each structure's end our DFT code searched for a lower electronic state, with the net spin free. The atoms were held in that search, so it can miss a state that is lower only once they have moved. For the states that count it found none more than 0.03 eV lower.", "With r²SCAN, VASP also relaxed the states that are stable or nearly so in a larger supercell, of 144 atoms whose images lie 12.7 Å apart, and corrected them likewise. That changed their energies by −0.34 eV at +4, −0.47 eV at +3, −0.21 eV at +2, −0.02 eV at +1, −0.05 eV at 0 and +0.10 eV at −1. DD-RSH-CAM wasn't run in that cell, and its energies at those charges are given the same changes. A still larger cell might move a level by up to as much again, either way. Any other charge takes the change of the nearest one that was repeated.", "As the Fermi level rises through the gap, the defect's charge goes from +4 to +3, then +1, then −1. (+4/+3) lies 1.54 eV above the valence-band top and 5.09 eV below the conduction-band bottom. (+3/+1) lies 1.83 eV above the valence-band top and 4.81 eV below the conduction-band bottom. It takes more than one electron at once, but there the charge +2 lies 0.05 eV higher, so near that a negative U isn't shown. (+1/−1) lies 5.72 eV above the valence-band top and 0.92 eV below the conduction-band bottom. It takes more than one electron at once (negative U), and there the charge 0 lies 0.21 eV higher.", "Counting from the valence-band top, the study from r²SCAN's energies, in HSE06's gap of 5.7 eV, has (+4/+3) at 0.93 eV; (+3/+2) at 1.50 eV; (+2/+1) at 1.52 eV; (+1/−1) at 5.05 eV. That puts (+4/+3) 4.78 eV, (+3/+2) 4.20 eV, (+2/+1) 4.19 eV and (+1/−1) 0.66 eV below HSE06's conduction-band bottom.", "At a charge of +1, it has 8 O at 2.26 to 2.43 Å and 4 Zr at 2.74 Å. At a charge of +3, it has 5 O at 1.95 to 2.34 Å. At a charge of −1, it has 7 O at 2.29 to 2.61 Å and 3 Zr at 2.61 to 2.68 Å, and one O atom has moved 1.3 Å away from it. At a charge of +4, with three unpaired electrons and 54% of the atoms' spin on two O and one Ag, it has 6 O at 2.06 to 2.12 Å.", "The defect's own relaxation in DD-RSH-CAM gained 0.13 eV at +4, 0.15 eV at +3, 0.08 eV at +2, 0.04 eV at +1, 0.17 eV at 0 and 0.10 eV at −1.", "The following capture's numbers are only for information, and aren't settled, since one of its two states isn't counted as stable. At a charge of +3 the defect can capture an electron from the conduction-band bottom, which frees 4.76 eV. Of that relaxation, 0.39 eV is the correction for the cell's size, mostly for the ions' polarisation beyond it. The motion and its forces are only those within the cell. By the forces that set off that motion, the phonons' mean energy is 68 meV, and so the Huang–Rhys factor is 21. That makes the band 0.74 eV wide at half its height in the cold, and 0.79 eV at 300 K. The two states' parabolas cross 1.9 eV up, which is the classical barrier to capture without light. Any error in DD-RSH-CAM's gap passes into these energies. This capture is at the level (+3/+2), 1.88 eV above the valence-band top and 4.76 eV below the conduction-band bottom. That isn't among the levels above, since the state at a charge of +2 misses being stable by 0.05 eV where it comes nearest. In that state, with one unpaired electron and 51% of the atoms' spin on one Ag and one O, it has 6 O at 2.12 to 2.37 Å.", "Where Ag has a partly filled d or f shell, its levels are less sure, since its starting structures and spins come from semilocal functionals, and a hybrid too can misplace such a shell. The search stops at a charge of +4, though the defect may have more electrons to lose. So a level may be missing where the Fermi level is low. Runs beyond it were made, but some didn't settle or moved atoms too far out for this cell.", "The search can miss holes that are trapped on separate anions, and the hybrid was given a further start for them only where its notes say so, on one choice of atoms. So a state with several holes may lie lower than any here, by some tenths of an eV or more, which would move or add levels on the valence band's side."]}, "run_times": ["HSE06 single point, with a search for lower states, in our DFT code, 2 runs (60 to 61 atoms): 186 to 372 s each on 8 vCPUs (AMD EPYC, Intel Xeon).", "HSE06 relaxation, with a search for lower states, in our DFT code, 9 runs (60 to 61 atoms): 112 to 1,408 s each on 8 vCPUs (AMD EPYC, Intel Xeon).", "HSE06 band edges of the host in our DFT code (6 atoms): 7 s on 16 vCPUs (AMD EPYC).", "HSE06 relaxation of the host's own cell in our DFT code (6 atoms): 18 s on 8 vCPUs (AMD EPYC).", "HSE06 band edges of the host in our DFT code (6 atoms): 16 s on 8 vCPUs (AMD EPYC).", "DD-RSH-CAM single point, with a search for lower states, in our DFT code, 2 runs (60 to 61 atoms): 276 to 601 s each on 8 vCPUs (AMD EPYC, Intel Xeon).", "DD-RSH-CAM relaxation, with a search for lower states, in our DFT code, 9 runs (60 to 61 atoms): 160 to 2,552 s each on 8 vCPUs (AMD EPYC, Intel Xeon).", "DD-RSH-CAM band edges of the host in our DFT code (6 atoms): 8 s on 16 vCPUs (AMD EPYC).", "DD-RSH-CAM relaxation of the host's own cell in our DFT code (6 atoms): 31 s on 8 vCPUs (Intel Xeon).", "DD-RSH-CAM band edges of the host in our DFT code (6 atoms): 13 s on 8 vCPUs (AMD EPYC).", "HSE06 single point of a reference in our DFT code (1 atoms): 16 s on 8 vCPUs (AMD EPYC).", "r²SCAN single point, with a search for lower states, in our DFT code, 6 runs (60 to 61 atoms): 42 to 280 s each on 8 vCPUs (Intel Xeon).", "r²SCAN single point of a reference in our DFT code (1 atoms): 4 s on 8 vCPUs (AMD EPYC).", "G₀W₀ of the host in our DFT code (6 atoms): 6 s on 16 vCPUs (AMD EPYC).", "G₀W₀ of a doped supercell in our DFT code, 2 runs (61 atoms): 107 to 110 s each on 16 vCPUs (Intel Xeon)."]}